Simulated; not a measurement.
{"formula": "LaNi3Al2", "space_group": "P6/mmm", "property": "optical response and colour of a metal", "method": {"name": "r²SCAN", "program": "dft", "known_error": "In our tests on 21 metals, its reflectance near 633 nm missed the measured one by 4 percentage points in the median, but by 19 to 28 in copper, TiN and AuAl₂, and in an earlier test by 38 in VN."}, "notes": ["The spectrum is that of independent particles, without local fields or spin–orbit coupling. The free electrons' damping isn't calculated, but taken as 0.1 eV. The transitions between bands are smeared by 0.1 eV, and their lifetimes, which would smooth peaks and dips, are left out.", "A reflectance is a flat surface's at normal incidence, and the colour is that of its mirror reflection in daylight. They and ε are means over polarisations. The film is free-standing and has that mean ε, and the sunlight is AM1.5G. The sphere is far smaller than the wavelength, and a value for a range is a mean over photon energy. The dip is the lowest clear local minimum from 390 to 750 nm, and its place is only rough.", "r²SCAN misplaces the f levels of La, so the transitions from or to them are unreliable.", "The lowest plasmon is taken as the first energy at which ε₁ rises through zero with an ε₂ under 2, or under 5 if that zero is sharp. The strongest peak of energy loss can lie far higher. Over 8 eV ε₁ often grazes zero, so the plasmon can be many eV wide, and another zero could have counted. Its energy hasn't been tested against measurement."], "values": {"unscreened_plasma_energy_of_free_electrons_eV": 4.94, "least_unscreened_plasma_energy_over_polarisations_eV": 3.41, "polarisation_of_plasmon_and_onset": "along c", "lowest_plasmon_eV": 14.51, "interband_onset_eV": null, "reflectance_percent": {"450 nm": 46, "550 nm": 41, "633 nm": 55, "650 nm": 56}, "permittivity_at_633_nm": {"ε1": -3.7, "ε2": 12}, "dip_in_reflectance": {"wavelength_nm": 540, "reflectance_percent": 41}, "interband_ε2": {"0.5 eV": 58, "0.75 eV": 41, "1 eV": 28, "1.25 eV": 22, "1.5 eV": 17, "2 eV": 11, "3 eV": 13, "5 eV": 10}, "plasmonic_quality_−ε1/ε2_at_633_nm": 0.32, "colour_CIELAB": {"L*": 73, "a*": 10, "b*": 0, "C*": 10}, "sunlight_absorbed_by_an_opaque_piece_percent": 40, "daylight_through_a_10_nm_film_percent": 40, "width_of_hyperbolic_range_eV": 0.0, "absorption_of_a_small_sphere_in_water_um2_per_um3": {"400 to 700 nm": 19, "700 to 1350 nm": 5.3}, "mean_interband_ε2_from_800_to_2500_nm": 31}, "structure": {"cell": {"a": 5.357, "c": 3.775}, "sites": [["La", "1a", 0, 0, 0], ["Ni", "3g", 0.5, 0, 0.5], ["Al", "2c", "1/3", "2/3", 0]], "relaxed_in": "r²SCAN", "starting_structure": "a calculated one from the Alexandria database"}, "ground_state": {"method": "r²SCAN", "program": "dft", "energy_above_hull_meV_per_atom": 47, "magnetic_order": "none"}, "notes_on_the_results": {"notes": ["The free electrons' plasma energy is 4.94 eV (3.4 across c and 7.1 along c). The plasmon is given for light polarised along c, where the crystal conducts best. That polarisation's ε₁ first rises through zero at 3.42 eV, but with an ε₂ of 8.0 that is too damped to count as a plasmon. The lowest zero that is sharp, or has little loss, is the plasmon at 14.51 eV.", "Up to 8 eV, the mean ε₂ of the transitions between bands has a local peak of 13 at 2.8 eV. For light polarised along c, the ε₂ of the transitions between bands is already over 1 at 0.3 eV, the lowest energy that is looked at, so no onset is given. A clear window, in which it stays under 1 just above the plasmon, is looked for only where the plasmon lies under 5 eV.", "At 633 nm, by axis, ε is −1.7 + 13i across c and −7.9 + 8.3i along c. Depending on the polarisation, it reflects 50% across c and 65% along c, a contrast of 15 points.", "Between 0.5 and 5 eV, a small sphere of it in water absorbs with its most prominent peak at 2.16 eV, where its cross-section for each volume is 23 μm² per μm³ and ε is −4.9 + 9.1i for the polarisation that absorbs most. By 5 eV that cross-section has risen further, to 50. The sphere's plasmon needs ε₁ near −3.5 and a small ε₂.", "From 2.16 eV to 3.24 eV, ε₁ is negative for one polarisation and positive for another, and that is the widest of several such stretches. But to count as hyperbolic it has to be larger in size than ε₂ in both, and no such range is 0.05 eV wide. Within that stretch it comes nearest at 2.28 eV, where ε is 3.3 + 9.2i across c and −3.3 + 9.8i along c."]}, "run_times": {"this_property": ["r²SCAN single point with independent-particle optics (6 atoms, 768 k-points, 94 bands, k·p interpolation between the k-points): 48 s on 4 vCPUs (AMD EPYC)."]}}